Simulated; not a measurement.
{"material": "amorphous Mg₀.₅Si₀.₅O₁.₀₉N₀.₂₇ on GaN", "family": "amorphous insulators on GaN and silicon carbide", "design": {"channel": "GaN", "host": "Mg", "guest": "Si", "share": 0.5, "nitrogen": 0.2}, "what": "one periodic stack of amorphous Mg₀.₅Si₀.₅O₁.₀₉N₀.₂₇ and GaN(0001), with two interfaces", "formula": "Ga120Mg28H18N136O69Si28", "method": "Quenched from the melt with the learned potential PET-MAD, and partly relaxed in r²SCAN with the channel's inner planes held. The barriers use this stack's line-up, HSE06 edges for the channel, and dielectric-dependent PBE0 edges for the vibrating glass. The channel is two mirrored halves, whose backs are capped with hydrogen and face each other across a gap.", "check_against_measurements": {"summary": "Barriers for holes were compared with 18 photoemission values from three groups, mostly of simple oxides on GaN. A change of insulator within one group's values was 0.63 eV off, against 1.03 eV for predicting no change, but among the metal oxides alone it was hardly better than predicting no change. Barriers for electrons failed the same check (1.6 eV off, no better than no change), and oxynitrides, the interface's own dipole and the other properties are unchecked.", "properties": {"barrier for holes": {"bar": "missed, with an error in a change of 0.63 eV, where 0.5 was allowed and predicting no change gives 1.03", "least_change_taken_as_resolved": "0.65 eV"}}, "failed": {"barrier for electrons": "an error in a change of 1.63 eV, against a bar of 0.50 and 1.60 for predicting no change"}}, "known_limit": "Against 12 measured cases on GaN and SiC, ten of this method's conduction edges were within about 0.8 eV, as often high as low. MgO's was about 3 eV too low, and that of an oxide of Al and Ti 1.5 eV too high. So a change in the barrier for electrons between insulators was no better than predicting none.", "caveats": ["By our own rule, a cell is partly crystallised if its cations' strongest Bragg peak is over half a perfect crystal's. Glassy ones have 0.15 to 0.4 of it, and some lie between.", "The hybrid's gaps of these glasses can miss those of real films by about 2 eV either way. Silica's is 9.9 eV against a measured 8.9 (Afanas'ev and Stesmans, 2000), and MgO's barriers on GaN are 2.3 eV for holes and 0.1 for electrons, against a measured 1.2 and 2.8 (Supardan and colleagues, 2019)."], "why_null": "On GaN, this method put the conduction edge about 3 eV too low for MgO, and 1.5 eV too high for an oxide of Al and Ti, so it gives no barrier for electrons for insulators like those.", "against_photoemission": "This very pair wasn't compared. In the check's MgO on GaN, the insulator's conduction edge over the channel's valence edge is 2.91 eV below one group's measured value, and the barrier for holes is 1.12 eV above one group's measured value. In the check's SiO₂ on GaN, the barrier for holes is within 0.1 eV of the median of 2 series of measurements (whose values span 1.2 eV). Nitrogen moves the valence edge, and this design may miss by another amount.", "quench_ps": 14.1, "partly_crystallised": false, "strongest_bragg_peak_of_the_cations": 0.242, "barriers_ev": {"electrons": null, "holes": 0.364}, "r2scan_gap_at_one_k_point_ev": 0.899, "largest_force_left_ev_angstrom": 0.02, "structure_from_learned_potential": {"lattice_angstrom": [[9.567, 5.524, 0.0], [-9.567, 5.524, 0.0], [0.0, 0.0, 47.94]], "sites_fractional": [["Ga", 0.9995, 0.5019, 0.5884], ["Ga", 0.1667, 0.8314, 0.5851], ["Ga", 0.9921, 0.9966, 0.5854], ["Ga", 0.1598, 0.3336, 0.5784], ["Ga", 0.3331, 0.6724, 0.5834], ["Ga", 0.3257, 0.1638, 0.5834], ["Ga", 0.4969, 0.5039, 0.5829], ["Ga", 0.6691, 0.8393, 0.5865], ["Ga", 0.4995, 0.005, 0.5862], ["Ga", 0.6597, 0.3332, 0.5868], ["Ga", 0.8277, 0.6643, 0.5864], ["Ga", 0.8338, 0.1655, 0.5843], ["N", 0.1632, 0.6654, 0.5715], ["N", 0.3294, 0.9987, 0.5713], ["N", 0.1594, 0.1652, 0.5722], ["N", 0.3287, 0.5015, 0.5717], ["N", 0.5004, 0.8386, 0.5722], ["N", 0.4919, 0.3327, 0.5711], ["N", 0.6657, 0.6698, 0.5714], ["N", 0.8329, 0.9995, 0.5699], ["N", 0.668, 0.1709, 0.5727], ["N", 0.8309, 0.498, 0.5735], ["N", 0.9977, 0.831, 0.5734], ["N", 0.9964, 0.338, 0.5713], ["Ga", 0.1653, 0.666, 0.5311], ["Ga", 0.3332, 0.9989, 0.5308], ["Ga", 0.1655, 0.1647, 0.5302], ["Ga", 0.3344, 0.5017, 0.5299], ["Ga", 0.5015, 0.8352, 0.5314], ["Ga", 0.4999, 0.3333, 0.5307], ["Ga", 0.6679, 0.6685, 0.531], ["Ga", 0.8329, 0.9993, 0.5305], ["Ga", 0.6666, 0.1674, 0.5316], ["Ga", 0.8331, 0.4995, 0.5322], ["Ga", 0.9994, 0.8324, 0.5317], ["Ga", 0.9974, 0.3343, 0.5304], ["N", 0.0, 0.5, 0.5177], ["N", 0.1667, 0.8333, 0.5177], ["N", 0.0, 0.0, 0.5177], ["N", 0.1667, 0.3333, 0.5177], ["N", 0.3333, 0.6667, 0.5177], ["N", 0.3333, 0.1667, 0.5177], ["N", 0.5, 0.5, 0.5177], ["N", 0.6667, 0.8333, 0.5177], ["N", 0.5, 0.0, 0.5177], ["N", 0.6667, 0.3333, 0.5177], ["N", 0.8333, 0.6667, 0.5177], ["N", 0.8333, 0.1667, 0.5177], ["Ga", 0.0, 0.5, 0.4769], ["Ga", 0.1667, 0.8333, 0.4769], ["Ga", 0.0, 0.0, 0.4769], ["Ga", 0.1667, 0.3333, 0.4769], ["Ga", 0.3333, 0.6667, 0.4769], ["Ga", 0.3333, 0.1667, 0.4769], ["Ga", 0.5, 0.5, 0.4769], ["Ga", 0.6667, 0.8333, 0.4769], ["Ga", 0.5, 0.0, 0.4769], ["Ga", 0.6667, 0.3333, 0.4769], ["Ga", 0.8333, 0.6667, 0.4769], ["Ga", 0.8333, 0.1667, 0.4769], ["N", 0.1667, 0.6667, 0.4636], ["N", 0.3333, 1.0, 0.4636], ["N", 0.1667, 0.1667, 0.4636], ["N", 0.3333, 0.5, 0.4636], ["N", 0.5, 0.8333, 0.4636], ["N", 0.5, 0.3333, 0.4636], ["N", 0.6667, 0.6667, 0.4636], ["N", 0.8333, 1.0, 0.4636], ["N", 0.6667, 0.1667, 0.4636], ["N", 0.8333, 0.5, 0.4636], ["N", 0.0, 0.8333, 0.4636], ["N", 1.0, 0.3333, 0.4636], ["Ga", 0.1667, 0.6667, 0.4227], ["Ga", 0.3333, 1.0, 0.4227], ["Ga", 0.1667, 0.1667, 0.4227], ["Ga", 0.3333, 0.5, 0.4227], ["Ga", 0.5, 0.8333, 0.4227], ["Ga", 0.5, 0.3333, 0.4227], ["Ga", 0.6667, 0.6667, 0.4227], ["Ga", 0.8333, 1.0, 0.4227], ["Ga", 0.6667, 0.1667, 0.4227], ["Ga", 0.8333, 0.5, 0.4227], ["Ga", 0.0, 0.8333, 0.4227], ["Ga", 1.0, 0.3333, 0.4227], ["N", 0.0, 0.5, 0.4094], ["N", 0.1667, 0.8333, 0.4094], ["N", 0.0, 0.0, 0.4094], ["N", 0.1667, 0.3333, 0.4094], ["N", 0.3333, 0.6667, 0.4094], ["N", 0.3333, 0.1667, 0.4094], ["N", 0.5, 0.5, 0.4094], ["N", 0.6667, 0.8333, 0.4094], ["N", 0.5, 0.0, 0.4094], ["N", 0.6667, 0.3333, 0.4094], ["N", 0.8333, 0.6667, 0.4094], ["N", 0.8333, 0.1667, 0.4094], ["Ga", 0.0, 0.5, 0.3686], ["Ga", 0.1667, 0.8333, 0.3686], ["Ga", 0.0, 0.0, 0.3686], ["Ga", 0.1667, 0.3333, 0.3686], ["Ga", 0.3333, 0.6667, 0.3686], ["Ga", 0.3333, 0.1667, 0.3686], ["Ga", 0.5, 0.5, 0.3686], ["Ga", 0.6667, 0.8333, 0.3686], ["Ga", 0.5, 0.0, 0.3686], ["Ga", 0.6667, 0.3333, 0.3686], ["Ga", 0.8333, 0.6667, 0.3686], ["Ga", 0.8333, 0.1667, 0.3686], ["N", 0.1667, 0.6667, 0.3552], ["N", 0.3333, 1.0, 0.3552], ["N", 0.1667, 0.1667, 0.3552], ["N", 0.3333, 0.5, 0.3552], ["N", 0.5, 0.8333, 0.3552], ["N", 0.5, 0.3333, 0.3552], ["N", 0.6667, 0.6667, 0.3552], ["N", 0.8333, 1.0, 0.3552], ["N", 0.6667, 0.1667, 0.3552], ["N", 0.8333, 0.5, 0.3552], ["N", 0.0, 0.8333, 0.3552], ["N", 1.0, 0.3333, 0.3552], ["H", 0.3333, 1.0, 0.3339], ["H", 0.1667, 0.1667, 0.3339], ["H", 0.3333, 0.5, 0.3339], ["H", 0.5, 0.8333, 0.3339], ["H", 0.6667, 0.6667, 0.3339], ["H", 0.6667, 0.1667, 0.3339], ["H", 0.8333, 0.5, 0.3339], ["H", 0.0, 0.8333, 0.3339], ["H", 1.0, 0.3333, 0.3339], ["Ga", 0.0032, 0.4971, 0.9986], ["Ga", 0.1709, 0.8355, 0.0021], ["Ga", 0.0063, 0.0019, 0.0003], ["Ga", 0.1755, 0.3371, 0.002], ["Ga", 0.3411, 0.6682, 0.9981], ["Ga", 0.3401, 0.1654, 0.0029], ["Ga", 0.506, 0.5028, 0.0024], ["Ga", 0.6792, 0.8308, 0.9969], ["Ga", 0.5085, 0.9934, 0.0002], ["Ga", 0.6783, 0.3317, 0.0019], ["Ga", 0.8414, 0.6666, 0.9981], ["Ga", 0.8416, 0.1658, 0.0023], ["N", 0.171, 0.6655, 0.0115], ["N", 0.3453, 0.9997, 0.0141], ["N", 0.1741, 0.169, 0.0143], ["N", 0.3393, 0.5038, 0.0145], ["N", 0.5081, 0.8295, 0.0129], ["N", 0.5093, 0.334, 0.0129], ["N", 0.6753, 0.6661, 0.0128], ["N", 0.8413, 0.9996, 0.0142], ["N", 0.6698, 0.1616, 0.014], ["N", 0.8403, 0.5008, 0.0135], ["N", 0.0021, 0.8339, 0.0138], ["N", 0.0075, 0.3349, 0.0141], ["Ga", 0.1673, 0.6656, 0.0534], ["Ga", 0.3355, 0.9996, 0.0548], ["Ga", 0.1666, 0.1666, 0.0548], ["Ga", 0.3339, 0.5012, 0.0547], ["Ga", 0.5013, 0.8323, 0.0536], ["Ga", 0.5016, 0.3338, 0.0545], ["Ga", 0.669, 0.6683, 0.0537], ["Ga", 0.8339, 0.9991, 0.0543], ["Ga", 0.6664, 0.1653, 0.0547], ["Ga", 0.835, 0.5013, 0.0541], ["Ga", 0.9991, 0.8332, 0.0543], ["Ga", 0.0008, 0.334, 0.0545], ["N", 0.0, 0.5, 0.0675], ["N", 0.1667, 0.8333, 0.0675], ["N", 0.0, 0.0, 0.0675], ["N", 0.1667, 0.3333, 0.0675], ["N", 0.3333, 0.6667, 0.0675], ["N", 0.3333, 0.1667, 0.0675], ["N", 0.5, 0.5, 0.0675], ["N", 0.6667, 0.8333, 0.0675], ["N", 0.5, 0.0, 0.0675], ["N", 0.6667, 0.3333, 0.0675], ["N", 0.8333, 0.6667, 0.0675], ["N", 0.8333, 0.1667, 0.0675], ["Ga", 0.0, 0.5, 0.1083], ["Ga", 0.1667, 0.8333, 0.1083], ["Ga", 0.0, 0.0, 0.1083], ["Ga", 0.1667, 0.3333, 0.1083], ["Ga", 0.3333, 0.6667, 0.1083], ["Ga", 0.3333, 0.1667, 0.1083], ["Ga", 0.5, 0.5, 0.1083], ["Ga", 0.6667, 0.8333, 0.1083], ["Ga", 0.5, 0.0, 0.1083], ["Ga", 0.6667, 0.3333, 0.1083], ["Ga", 0.8333, 0.6667, 0.1083], ["Ga", 0.8333, 0.1667, 0.1083], ["N", 0.1667, 0.6667, 0.1217], ["N", 0.3333, 1.0, 0.1217], ["N", 0.1667, 0.1667, 0.1217], ["N", 0.3333, 0.5, 0.1217], ["N", 0.5, 0.8333, 0.1217], ["N", 0.5, 0.3333, 0.1217], ["N", 0.6667, 0.6667, 0.1217], ["N", 0.8333, 1.0, 0.1217], ["N", 0.6667, 0.1667, 0.1217], ["N", 0.8333, 0.5, 0.1217], ["N", 0.0, 0.8333, 0.1217], ["N", 1.0, 0.3333, 0.1217], ["Ga", 0.1667, 0.6667, 0.1625], ["Ga", 0.3333, 1.0, 0.1625], ["Ga", 0.1667, 0.1667, 0.1625], ["Ga", 0.3333, 0.5, 0.1625], ["Ga", 0.5, 0.8333, 0.1625], ["Ga", 0.5, 0.3333, 0.1625], ["Ga", 0.6667, 0.6667, 0.1625], ["Ga", 0.8333, 1.0, 0.1625], ["Ga", 0.6667, 0.1667, 0.1625], ["Ga", 0.8333, 0.5, 0.1625], ["Ga", 0.0, 0.8333, 0.1625], ["Ga", 1.0, 0.3333, 0.1625], ["N", 0.0, 0.5, 0.1759], ["N", 0.1667, 0.8333, 0.1759], ["N", 0.0, 0.0, 0.1759], ["N", 0.1667, 0.3333, 0.1759], ["N", 0.3333, 0.6667, 0.1759], ["N", 0.3333, 0.1667, 0.1759], ["N", 0.5, 0.5, 0.1759], ["N", 0.6667, 0.8333, 0.1759], ["N", 0.5, 0.0, 0.1759], ["N", 0.6667, 0.3333, 0.1759], ["N", 0.8333, 0.6667, 0.1759], ["N", 0.8333, 0.1667, 0.1759], ["Ga", 0.0, 0.5, 0.2167], ["Ga", 0.1667, 0.8333, 0.2167], ["Ga", 0.0, 0.0, 0.2167], ["Ga", 0.1667, 0.3333, 0.2167], ["Ga", 0.3333, 0.6667, 0.2167], ["Ga", 0.3333, 0.1667, 0.2167], ["Ga", 0.5, 0.5, 0.2167], ["Ga", 0.6667, 0.8333, 0.2167], ["Ga", 0.5, 0.0, 0.2167], ["Ga", 0.6667, 0.3333, 0.2167], ["Ga", 0.8333, 0.6667, 0.2167], ["Ga", 0.8333, 0.1667, 0.2167], ["N", 0.1667, 0.6667, 0.2301], ["N", 0.3333, 1.0, 0.2301], ["N", 0.1667, 0.1667, 0.2301], ["N", 0.3333, 0.5, 0.2301], ["N", 0.5, 0.8333, 0.2301], ["N", 0.5, 0.3333, 0.2301], ["N", 0.6667, 0.6667, 0.2301], ["N", 0.8333, 1.0, 0.2301], ["N", 0.6667, 0.1667, 0.2301], ["N", 0.8333, 0.5, 0.2301], ["N", 0.0, 0.8333, 0.2301], ["N", 1.0, 0.3333, 0.2301], ["H", 0.3333, 1.0, 0.2513], ["H", 0.1667, 0.1667, 0.2513], ["H", 0.3333, 0.5, 0.2513], ["H", 0.5, 0.8333, 0.2513], ["H", 0.6667, 0.6667, 0.2513], ["H", 0.6667, 0.1667, 0.2513], ["H", 0.8333, 0.5, 0.2513], ["H", 0.0, 0.8333, 0.2513], ["H", 1.0, 0.3333, 0.2513], ["Si", 0.1958, 0.6813, 0.637], ["N", 0.4054, 0.041, 0.7249], ["O", 0.3671, 0.3625, 0.873], ["O", 0.1183, 0.0666, 0.6852], ["O", 0.0582, 0.5717, 0.8368], ["Si", 0.8269, 0.3132, 0.9494], ["O", 0.7734, 0.1297, 0.8692], ["O", 0.5223, 0.7917, 0.912], ["Mg", 0.3948, 0.4235, 0.8352], ["O", 0.3155, 0.068, 0.7753], ["Si", 0.6276, 0.3283, 0.826], ["Si", 0.0297, 0.3084, 0.7419], ["O", 0.7091, 0.8513, 0.7605], ["Si", 0.3465, 0.4972, 0.9503], ["O", 0.9478, 0.5607, 0.6756], ["Si", 0.1932, 0.0256, 0.9524], ["Si", 0.4719, 0.7292, 0.8271], ["O", 0.6086, 0.5973, 0.892], ["N", 0.6385, 0.5131, 0.6693], ["O", 0.4659, 0.2985, 0.8197], ["O", 0.0777, 0.8269, 0.6807], ["O", 0.1873, 0.9257, 0.8224], ["Si", 0.0247, 0.9145, 0.7034], ["Si", 0.5558, 0.839, 0.768], ["O", 0.5407, 0.6337, 0.8357], ["Mg", 0.3617, 0.4106, 0.7314], ["O", 0.8967, 0.8111, 0.9159], ["Si", 0.8415, 0.0062, 0.6344], ["O", 0.729, 0.0308, 0.9167], ["O", 0.7465, 0.4265, 0.8048], ["Mg", 0.8802, 0.0574, 0.8495], ["O", 0.8122, 0.0922, 0.8141], ["Mg", 0.3174, 0.1277, 0.698], ["N", 0.7218, 0.8611, 0.9592], ["O", 0.0305, 0.1912, 0.7627], ["Si", 0.9086, 0.6836, 0.9289], ["Si", 0.6485, 0.0462, 0.815], ["N", 0.0955, 0.6643, 0.7242], ["O", 0.0413, 0.6673, 0.7766], ["O", 0.788, 0.6254, 0.6249], ["Mg", 0.7718, 0.2117, 0.6994], ["O", 0.1913, 0.8496, 0.8779], ["O", 0.3392, 0.8623, 0.9239], ["O", 0.8176, 0.5436, 0.7455], ["O", 0.3397, 0.1624, 0.9632], ["O", 0.0064, 0.9704, 0.794], ["O", 0.0684, 0.3862, 0.6719], ["O", 0.5975, 0.992, 0.7829], ["Mg", 0.6525, 0.3367, 0.6713], ["N", 0.8515, 0.8158, 0.7028], ["Mg", 0.1367, 0.9676, 0.6436], ["Mg", 0.9244, 0.5872, 0.8127], ["Si", 0.9815, 0.5648, 0.7497], ["N", 0.6881, 0.8687, 0.6248], ["O", 0.9791, 0.9792, 0.625], ["Mg", 0.8704, 0.0268, 0.7815], ["O", 0.0982, 0.9383, 0.7338], ["O", 0.188, 0.4138, 0.7306], ["Mg", 0.5153, 0.3259, 0.9509], ["O", 0.4949, 0.0546, 0.6227], ["Si", 0.097, 0.6872, 0.6903], ["Mg", 0.1976, 0.7783, 0.843], ["Si", 0.4346, 0.8046, 0.9373], ["N", 0.0064, 0.1751, 0.901], ["O", 0.6694, 0.3766, 0.8573], ["Si", 0.6278, 0.5025, 0.6343], ["Mg", 0.0243, 0.1938, 0.6828], ["Mg", 0.7554, 0.7165, 0.7395], ["O", 0.8542, 0.6527, 0.9607], ["O", 0.3157, 0.2178, 0.7348], ["O", 0.966, 0.4513, 0.9611], ["O", 0.0649, 0.052, 0.962], ["O", 0.3723, 0.4565, 0.6909], ["Mg", 0.7214, 0.6936, 0.8567], ["Mg", 0.6985, 0.7729, 0.9161], ["Si", 0.5434, 0.5532, 0.6914], ["Mg", 0.7205, 0.8941, 0.6927], ["O", 0.5261, 0.3475, 0.9125], ["O", 0.1996, 0.4059, 0.8394], ["Mg", 0.0357, 0.1975, 0.9434], ["O", 0.8064, 0.3042, 0.6614], ["N", 0.044, 0.5245, 0.6269], ["Si", 0.7112, 0.0001, 0.9503], ["Mg", 0.6263, 0.9242, 0.8798], ["N", 0.3232, 0.6923, 0.842], ["Mg", 0.0039, 0.5178, 0.9059], ["O", 0.4522, 0.1765, 0.668], ["O", 0.1362, 0.4989, 0.8824], ["O", 0.5823, 0.1478, 0.822], ["N", 0.5845, 0.522, 0.7255], ["N", 0.8371, 0.3092, 0.9141], ["Si", 0.6626, 0.4209, 0.7338], ["Mg", 0.8433, 0.6748, 0.6706], ["Si", 0.474, 0.446, 0.8977], ["O", 0.854, 0.0388, 0.6675], ["Si", 0.4129, 0.1577, 0.7493], ["O", 0.3366, 0.6891, 0.6224], ["Si", 0.2023, 0.8552, 0.9102], ["O", 0.5091, 0.5365, 0.6218], ["O", 0.0729, 0.7135, 0.9245], ["Mg", 0.6995, 0.3712, 0.8953], ["N", 0.5976, 0.3375, 0.6247], ["N", 0.2275, 0.6902, 0.6718], ["N", 0.4461, 0.8164, 0.7416], ["O", 0.5654, 0.7073, 0.682], ["O", 0.6898, 0.3316, 0.7104], ["O", 0.4751, 0.7252, 0.7925], ["Si", 0.8512, 0.1751, 0.8992], ["Mg", 0.3657, 0.0956, 0.8148], ["Si", 0.4932, 0.9559, 0.7228], ["O", 0.6284, 0.012, 0.7034], ["O", 0.6838, 0.3124, 0.9622], ["O", 0.1776, 0.8882, 0.9664], ["O", 0.5613, 0.2974, 0.7564], ["N", 0.3598, 0.6562, 0.9582], ["O", 0.775, 0.8775, 0.8739], ["O", 0.3044, 0.1344, 0.6227], ["Mg", 0.1956, 0.8363, 0.7514], ["O", 0.1914, 0.9976, 0.9191], ["Mg", 0.9861, 0.9706, 0.8903], ["O", 0.5748, 0.9043, 0.8357], ["Si", 0.0315, 0.9127, 0.8243], ["Si", 0.4612, 0.171, 0.6345], ["Mg", 0.5141, 0.7145, 0.6418], ["Si", 0.9639, 0.4323, 0.6572], ["Si", 0.1763, 0.5356, 0.8487], ["O", 0.9654, 0.4081, 0.7528], ["O", 0.8384, 0.5477, 0.9094], ["O", 0.1732, 0.814, 0.6248], ["Mg", 0.1811, 0.3429, 0.8819], ["O", 0.4747, 0.4777, 0.964], ["O", 0.8907, 0.1572, 0.6194], ["O", 0.0337, 0.0161, 0.8491], ["O", 0.5397, 0.9559, 0.9585], ["Mg", 0.1378, 0.0834, 0.7633], ["O", 0.3542, 0.4609, 0.9179], ["O", 0.908, 0.75, 0.8306], ["N", 0.8327, 0.1664, 0.9626], ["O", 0.9304, 0.2135, 0.7162], ["Mg", 0.233, 0.5236, 0.6939], ["O", 0.1961, 0.3653, 0.9625]]}, "structure_after_r2scan": {"lattice_angstrom": [[9.567, 5.524, 0.0], [-9.567, 5.524, 0.0], [0.0, 0.0, 47.94]], "sites_fractional": [["Ga", 0.9985, 0.5016, 0.5887], ["Ga", 0.1655, 0.8309, 0.5855], ["Ga", 0.9904, 0.9956, 0.5857], ["Ga", 0.1586, 0.3328, 0.5792], ["Ga", 0.331, 0.6716, 0.5839], ["Ga", 0.3245, 0.1627, 0.5836], ["Ga", 0.4956, 0.5029, 0.5831], ["Ga", 0.6675, 0.8383, 0.5867], ["Ga", 0.4981, 0.0039, 0.5866], ["Ga", 0.6581, 0.3325, 0.5871], ["Ga", 0.8258, 0.6631, 0.5867], ["Ga", 0.8327, 0.1645, 0.5845], ["N", 0.1619, 0.665, 0.5715], ["N", 0.3284, 0.9979, 0.5713], ["N", 0.1583, 0.1644, 0.5722], ["N", 0.3274, 0.501, 0.5718], ["N", 0.4985, 0.8376, 0.5722], ["N", 0.4906, 0.3321, 0.571], ["N", 0.6644, 0.6688, 0.5713], ["N", 0.8319, 0.999, 0.57], ["N", 0.6667, 0.1701, 0.5728], ["N", 0.8295, 0.4972, 0.5735], ["N", 0.9963, 0.8301, 0.5735], ["N", 0.9955, 0.3372, 0.5714], ["Ga", 0.1653, 0.6661, 0.5313], ["Ga", 0.3331, 0.9987, 0.531], ["Ga", 0.1654, 0.1648, 0.5305], ["Ga", 0.334, 0.5015, 0.5302], ["Ga", 0.5011, 0.8352, 0.5316], ["Ga", 0.4997, 0.3332, 0.5309], ["Ga", 0.6679, 0.6685, 0.5312], ["Ga", 0.8328, 0.9993, 0.5306], ["Ga", 0.6664, 0.1673, 0.5318], ["Ga", 0.8329, 0.4994, 0.5324], ["Ga", 0.9992, 0.8322, 0.5319], ["Ga", 0.9974, 0.3343, 0.5306], ["N", 0.0, 0.5, 0.5177], ["N", 0.1667, 0.8333, 0.5177], ["N", 0.0, 0.0, 0.5177], ["N", 0.1667, 0.3333, 0.5177], ["N", 0.3333, 0.6667, 0.5177], ["N", 0.3333, 0.1667, 0.5177], ["N", 0.5, 0.5, 0.5177], ["N", 0.6667, 0.8333, 0.5177], ["N", 0.5, 0.0, 0.5177], ["N", 0.6667, 0.3333, 0.5177], ["N", 0.8333, 0.6667, 0.5177], ["N", 0.8333, 0.1667, 0.5177], ["Ga", 0.0, 0.5, 0.4769], ["Ga", 0.1667, 0.8333, 0.4769], ["Ga", 0.0, 0.0, 0.4769], ["Ga", 0.1667, 0.3333, 0.4769], ["Ga", 0.3333, 0.6667, 0.4769], ["Ga", 0.3333, 0.1667, 0.4769], ["Ga", 0.5, 0.5, 0.4769], ["Ga", 0.6667, 0.8333, 0.4769], ["Ga", 0.5, 0.0, 0.4769], ["Ga", 0.6667, 0.3333, 0.4769], ["Ga", 0.8333, 0.6667, 0.4769], ["Ga", 0.8333, 0.1667, 0.4769], ["N", 0.1667, 0.6667, 0.4636], ["N", 0.3333, 1.0, 0.4636], ["N", 0.1667, 0.1667, 0.4636], ["N", 0.3333, 0.5, 0.4636], ["N", 0.5, 0.8333, 0.4636], ["N", 0.5, 0.3333, 0.4636], ["N", 0.6667, 0.6667, 0.4636], ["N", 0.8333, 1.0, 0.4636], ["N", 0.6667, 0.1667, 0.4636], ["N", 0.8333, 0.5, 0.4636], ["N", 0.0, 0.8333, 0.4636], ["N", 1.0, 0.3333, 0.4636], ["Ga", 0.1667, 0.6667, 0.4227], ["Ga", 0.3333, 1.0, 0.4227], ["Ga", 0.1667, 0.1667, 0.4227], ["Ga", 0.3333, 0.5, 0.4227], ["Ga", 0.5, 0.8333, 0.4227], ["Ga", 0.5, 0.3333, 0.4227], ["Ga", 0.6667, 0.6667, 0.4227], ["Ga", 0.8333, 1.0, 0.4227], ["Ga", 0.6667, 0.1667, 0.4227], ["Ga", 0.8333, 0.5, 0.4227], ["Ga", 0.0, 0.8333, 0.4227], ["Ga", 1.0, 0.3333, 0.4227], ["N", 0.0, 0.5, 0.4094], ["N", 0.1667, 0.8333, 0.4094], ["N", 0.0, 0.0, 0.4094], ["N", 0.1667, 0.3333, 0.4094], ["N", 0.3333, 0.6667, 0.4094], ["N", 0.3333, 0.1667, 0.4094], ["N", 0.5, 0.5, 0.4094], ["N", 0.6667, 0.8333, 0.4094], ["N", 0.5, 0.0, 0.4094], ["N", 0.6667, 0.3333, 0.4094], ["N", 0.8333, 0.6667, 0.4094], ["N", 0.8333, 0.1667, 0.4094], ["Ga", 0.0, 0.5, 0.3686], ["Ga", 0.1667, 0.8333, 0.3686], ["Ga", 0.0, 0.0, 0.3686], ["Ga", 0.1667, 0.3333, 0.3686], ["Ga", 0.3333, 0.6667, 0.3686], ["Ga", 0.3333, 0.1667, 0.3686], ["Ga", 0.5, 0.5, 0.3686], ["Ga", 0.6667, 0.8333, 0.3686], ["Ga", 0.5, 0.0, 0.3686], ["Ga", 0.6667, 0.3333, 0.3686], ["Ga", 0.8333, 0.6667, 0.3686], ["Ga", 0.8333, 0.1667, 0.3686], ["N", 0.1667, 0.6667, 0.3552], ["N", 0.3333, 1.0, 0.3552], ["N", 0.1667, 0.1667, 0.3552], ["N", 0.3333, 0.5, 0.3552], ["N", 0.5, 0.8333, 0.3552], ["N", 0.5, 0.3333, 0.3552], ["N", 0.6667, 0.6667, 0.3552], ["N", 0.8333, 1.0, 0.3552], ["N", 0.6667, 0.1667, 0.3552], ["N", 0.8333, 0.5, 0.3552], ["N", 0.0, 0.8333, 0.3552], ["N", 1.0, 0.3333, 0.3552], ["H", 0.3333, 1.0, 0.3339], ["H", 0.1667, 0.1667, 0.3339], ["H", 0.3333, 0.5, 0.3339], ["H", 0.5, 0.8333, 0.3339], ["H", 0.6667, 0.6667, 0.3339], ["H", 0.6667, 0.1667, 0.3339], ["H", 0.8333, 0.5, 0.3339], ["H", 0.0, 0.8333, 0.3339], ["H", 1.0, 0.3333, 0.3339], ["Ga", 0.9999, 0.4969, 0.9984], ["Ga", 0.1676, 0.8357, 0.0019], ["Ga", 0.004, 0.0025, 1.0], ["Ga", 0.1727, 0.3371, 0.0017], ["Ga", 0.3388, 0.6687, 0.9983], ["Ga", 0.3373, 0.1654, 0.0026], ["Ga", 0.503, 0.5032, 0.0022], ["Ga", 0.6766, 0.8319, 0.9961], ["Ga", 0.5057, 0.9938, 0.9998], ["Ga", 0.675, 0.3323, 0.0015], ["Ga", 0.8388, 0.6671, 0.9975], ["Ga", 0.8385, 0.1664, 0.0014], ["N", 0.168, 0.6658, 0.0115], ["N", 0.3426, 1.0, 0.0139], ["N", 0.1722, 0.1694, 0.0143], ["N", 0.3367, 0.5037, 0.0145], ["N", 0.506, 0.8304, 0.013], ["N", 0.5064, 0.3342, 0.0129], ["N", 0.6729, 0.667, 0.0124], ["N", 0.8393, 0.0007, 0.0137], ["N", 0.6676, 0.1626, 0.0139], ["N", 0.8375, 0.5015, 0.0134], ["N", 0.9988, 0.8341, 0.0137], ["N", 0.0047, 0.3347, 0.0139], ["Ga", 0.1668, 0.6657, 0.0532], ["Ga", 0.3353, 0.9997, 0.0545], ["Ga", 0.1663, 0.1667, 0.0546], ["Ga", 0.3335, 0.5011, 0.0546], ["Ga", 0.5012, 0.8325, 0.0534], ["Ga", 0.5013, 0.3338, 0.0543], ["Ga", 0.6689, 0.6685, 0.0533], ["Ga", 0.8337, 0.9993, 0.0539], ["Ga", 0.6661, 0.1653, 0.0544], ["Ga", 0.8346, 0.5014, 0.0538], ["Ga", 0.9985, 0.8332, 0.054], ["Ga", 0.0004, 0.3338, 0.0543], ["N", 0.0, 0.5, 0.0675], ["N", 0.1667, 0.8333, 0.0675], ["N", 0.0, 0.0, 0.0675], ["N", 0.1667, 0.3333, 0.0675], ["N", 0.3333, 0.6667, 0.0675], ["N", 0.3333, 0.1667, 0.0675], ["N", 0.5, 0.5, 0.0675], ["N", 0.6667, 0.8333, 0.0675], ["N", 0.5, 0.0, 0.0675], ["N", 0.6667, 0.3333, 0.0675], ["N", 0.8333, 0.6667, 0.0675], ["N", 0.8333, 0.1667, 0.0675], ["Ga", 0.0, 0.5, 0.1083], ["Ga", 0.1667, 0.8333, 0.1083], ["Ga", 0.0, 0.0, 0.1083], ["Ga", 0.1667, 0.3333, 0.1083], ["Ga", 0.3333, 0.6667, 0.1083], ["Ga", 0.3333, 0.1667, 0.1083], ["Ga", 0.5, 0.5, 0.1083], ["Ga", 0.6667, 0.8333, 0.1083], ["Ga", 0.5, 0.0, 0.1083], ["Ga", 0.6667, 0.3333, 0.1083], ["Ga", 0.8333, 0.6667, 0.1083], ["Ga", 0.8333, 0.1667, 0.1083], ["N", 0.1667, 0.6667, 0.1217], ["N", 0.3333, 1.0, 0.1217], ["N", 0.1667, 0.1667, 0.1217], ["N", 0.3333, 0.5, 0.1217], ["N", 0.5, 0.8333, 0.1217], ["N", 0.5, 0.3333, 0.1217], ["N", 0.6667, 0.6667, 0.1217], ["N", 0.8333, 1.0, 0.1217], ["N", 0.6667, 0.1667, 0.1217], ["N", 0.8333, 0.5, 0.1217], ["N", 0.0, 0.8333, 0.1217], ["N", 1.0, 0.3333, 0.1217], ["Ga", 0.1667, 0.6667, 0.1625], ["Ga", 0.3333, 1.0, 0.1625], ["Ga", 0.1667, 0.1667, 0.1625], ["Ga", 0.3333, 0.5, 0.1625], ["Ga", 0.5, 0.8333, 0.1625], ["Ga", 0.5, 0.3333, 0.1625], ["Ga", 0.6667, 0.6667, 0.1625], ["Ga", 0.8333, 1.0, 0.1625], ["Ga", 0.6667, 0.1667, 0.1625], ["Ga", 0.8333, 0.5, 0.1625], ["Ga", 0.0, 0.8333, 0.1625], ["Ga", 1.0, 0.3333, 0.1625], ["N", 0.0, 0.5, 0.1759], ["N", 0.1667, 0.8333, 0.1759], ["N", 0.0, 0.0, 0.1759], ["N", 0.1667, 0.3333, 0.1759], ["N", 0.3333, 0.6667, 0.1759], ["N", 0.3333, 0.1667, 0.1759], ["N", 0.5, 0.5, 0.1759], ["N", 0.6667, 0.8333, 0.1759], ["N", 0.5, 0.0, 0.1759], ["N", 0.6667, 0.3333, 0.1759], ["N", 0.8333, 0.6667, 0.1759], ["N", 0.8333, 0.1667, 0.1759], ["Ga", 0.0, 0.5, 0.2167], ["Ga", 0.1667, 0.8333, 0.2167], ["Ga", 0.0, 0.0, 0.2167], ["Ga", 0.1667, 0.3333, 0.2167], ["Ga", 0.3333, 0.6667, 0.2167], ["Ga", 0.3333, 0.1667, 0.2167], ["Ga", 0.5, 0.5, 0.2167], ["Ga", 0.6667, 0.8333, 0.2167], ["Ga", 0.5, 0.0, 0.2167], ["Ga", 0.6667, 0.3333, 0.2167], ["Ga", 0.8333, 0.6667, 0.2167], ["Ga", 0.8333, 0.1667, 0.2167], ["N", 0.1667, 0.6667, 0.2301], ["N", 0.3333, 1.0, 0.2301], ["N", 0.1667, 0.1667, 0.2301], ["N", 0.3333, 0.5, 0.2301], ["N", 0.5, 0.8333, 0.2301], ["N", 0.5, 0.3333, 0.2301], ["N", 0.6667, 0.6667, 0.2301], ["N", 0.8333, 1.0, 0.2301], ["N", 0.6667, 0.1667, 0.2301], ["N", 0.8333, 0.5, 0.2301], ["N", 0.0, 0.8333, 0.2301], ["N", 1.0, 0.3333, 0.2301], ["H", 0.3333, 1.0, 0.2513], ["H", 0.1667, 0.1667, 0.2513], ["H", 0.3333, 0.5, 0.2513], ["H", 0.5, 0.8333, 0.2513], ["H", 0.6667, 0.6667, 0.2513], ["H", 0.6667, 0.1667, 0.2513], ["H", 0.8333, 0.5, 0.2513], ["H", 0.0, 0.8333, 0.2513], ["H", 1.0, 0.3333, 0.2513], ["Si", 0.192, 0.6806, 0.6375], ["N", 0.3971, 0.0372, 0.7244], ["O", 0.3508, 0.3629, 0.8723], ["O", 0.1118, 0.0634, 0.6848], ["O", 0.0363, 0.5686, 0.8378], ["Si", 0.8195, 0.3156, 0.9486], ["O", 0.7576, 0.1302, 0.8686], ["O", 0.5083, 0.7909, 0.9114], ["Mg", 0.3762, 0.4219, 0.8342], ["O", 0.3015, 0.0579, 0.7746], ["Si", 0.6063, 0.3233, 0.8247], ["Si", 0.0241, 0.3099, 0.742], ["O", 0.6976, 0.85, 0.7597], ["Si", 0.3397, 0.4967, 0.9502], ["O", 0.9439, 0.5582, 0.6757], ["Si", 0.1866, 0.0257, 0.9522], ["Si", 0.4537, 0.7261, 0.8251], ["O", 0.5947, 0.596, 0.8908], ["N", 0.6334, 0.5109, 0.6693], ["O", 0.445, 0.2948, 0.8184], ["O", 0.0704, 0.8239, 0.6807], ["O", 0.166, 0.9218, 0.8222], ["Si", 0.0163, 0.9115, 0.7033], ["Si", 0.5411, 0.8331, 0.766], ["O", 0.5227, 0.6316, 0.8344], ["Mg", 0.3546, 0.4076, 0.7317], ["O", 0.8842, 0.8137, 0.915], ["Si", 0.838, 0.0049, 0.6347], ["O", 0.7129, 0.0331, 0.9162], ["O", 0.7265, 0.4253, 0.8042], ["Mg", 0.8571, 0.0555, 0.8473], ["O", 0.7912, 0.0895, 0.8117], ["Mg", 0.3113, 0.1274, 0.6979], ["N", 0.7122, 0.8624, 0.9583], ["O", 0.0234, 0.1927, 0.7629], ["Si", 0.8967, 0.6859, 0.9277], ["Si", 0.6269, 0.0414, 0.8123], ["N", 0.086, 0.6653, 0.7249], ["O", 0.0291, 0.6645, 0.7773], ["O", 0.7837, 0.6226, 0.6247], ["Mg", 0.764, 0.2095, 0.7002], ["O", 0.1988, 0.8557, 0.8774], ["O", 0.3258, 0.8597, 0.9257], ["O", 0.8084, 0.5396, 0.7458], ["O", 0.3345, 0.1612, 0.9631], ["O", 0.9888, 0.9657, 0.7927], ["O", 0.0672, 0.3865, 0.6719], ["O", 0.5749, 0.9856, 0.7804], ["Mg", 0.6485, 0.3347, 0.6716], ["N", 0.8432, 0.8124, 0.7027], ["Mg", 0.1308, 0.9653, 0.6446], ["Mg", 0.9054, 0.5837, 0.8126], ["Si", 0.9727, 0.5635, 0.7501], ["N", 0.6838, 0.8685, 0.6248], ["O", 0.9754, 0.9776, 0.625], ["Mg", 0.8569, 0.026, 0.7799], ["O", 0.0883, 0.9376, 0.7337], ["O", 0.1821, 0.4139, 0.7306], ["Mg", 0.5079, 0.3259, 0.9499], ["O", 0.4926, 0.0532, 0.6228], ["Si", 0.0912, 0.6856, 0.6909], ["Mg", 0.181, 0.7756, 0.8422], ["Si", 0.4244, 0.803, 0.9374], ["N", 0.9912, 0.1739, 0.9005], ["O", 0.6443, 0.365, 0.8564], ["Si", 0.6241, 0.5008, 0.6345], ["Mg", 0.0194, 0.1933, 0.6831], ["Mg", 0.7468, 0.714, 0.7398], ["O", 0.8459, 0.655, 0.9599], ["O", 0.3066, 0.2139, 0.7349], ["O", 0.9577, 0.4512, 0.9613], ["O", 0.0595, 0.0545, 0.9617], ["O", 0.3656, 0.4506, 0.6906], ["Mg", 0.7027, 0.6944, 0.8551], ["Mg", 0.684, 0.7723, 0.9144], ["Si", 0.5363, 0.5489, 0.6916], ["Mg", 0.7122, 0.8911, 0.693], ["O", 0.5121, 0.3467, 0.9115], ["O", 0.1786, 0.4007, 0.8379], ["Mg", 0.0276, 0.1983, 0.9425], ["O", 0.8032, 0.3025, 0.6618], ["N", 0.0413, 0.5236, 0.6272], ["Si", 0.7016, 0.0017, 0.9496], ["Mg", 0.6059, 0.9244, 0.8787], ["N", 0.304, 0.688, 0.8396], ["Mg", 0.9898, 0.5201, 0.9029], ["O", 0.4472, 0.1752, 0.6679], ["O", 0.1252, 0.498, 0.8815], ["O", 0.5625, 0.144, 0.8198], ["N", 0.5771, 0.5182, 0.7255], ["N", 0.8266, 0.3119, 0.9134], ["Si", 0.6537, 0.4165, 0.7342], ["Mg", 0.8377, 0.6715, 0.6718], ["Si", 0.4599, 0.4452, 0.8967], ["O", 0.8497, 0.0363, 0.6677], ["Si", 0.4025, 0.1509, 0.749], ["O", 0.3329, 0.6882, 0.6227], ["Si", 0.1959, 0.8572, 0.9098], ["O", 0.506, 0.5354, 0.6218], ["O", 0.0603, 0.7159, 0.9226], ["Mg", 0.6854, 0.3714, 0.8941], ["N", 0.5943, 0.3356, 0.6247], ["N", 0.2229, 0.6907, 0.6723], ["N", 0.4369, 0.8057, 0.7386], ["O", 0.5582, 0.7026, 0.6819], ["O", 0.6835, 0.3298, 0.7106], ["O", 0.4603, 0.7205, 0.7907], ["Si", 0.8371, 0.1754, 0.8985], ["Mg", 0.3461, 0.0906, 0.8144], ["Si", 0.4822, 0.9496, 0.7214], ["O", 0.62, 0.0102, 0.7024], ["O", 0.6761, 0.3139, 0.9619], ["O", 0.1671, 0.8874, 0.9665], ["O", 0.5506, 0.2908, 0.7562], ["N", 0.3548, 0.6558, 0.9585], ["O", 0.7547, 0.8769, 0.8732], ["O", 0.3008, 0.1314, 0.6226], ["Mg", 0.1794, 0.8358, 0.7529], ["O", 0.1864, 0.9992, 0.919], ["Mg", 0.9627, 0.9713, 0.8887], ["O", 0.5567, 0.9018, 0.8336], ["Si", 0.0107, 0.9093, 0.8232], ["Si", 0.4578, 0.1692, 0.6346], ["Mg", 0.5101, 0.7127, 0.6422], ["Si", 0.9608, 0.4307, 0.6576], ["Si", 0.1589, 0.5329, 0.8475], ["O", 0.9583, 0.4075, 0.753], ["O", 0.8241, 0.5495, 0.9083], ["O", 0.1707, 0.8134, 0.6248], ["Mg", 0.1626, 0.3389, 0.8801], ["O", 0.4674, 0.4762, 0.964], ["O", 0.8891, 0.1565, 0.6196], ["O", 0.0099, 0.013, 0.8475], ["O", 0.5304, 0.9559, 0.9586], ["Mg", 0.1266, 0.0823, 0.7629], ["O", 0.3458, 0.4622, 0.9179], ["O", 0.8868, 0.7472, 0.8299], ["N", 0.8248, 0.1676, 0.9618], ["O", 0.925, 0.2139, 0.7162], ["Mg", 0.2319, 0.5251, 0.6943], ["O", 0.1896, 0.3649, 0.9625]]}, "definitions": "The barrier for holes is the channel's valence edge less the insulator's, and that for electrons is the insulator's conduction edge less the channel's. By our own rule, the glass's valence edge passes over one filled level for every 20 anions, which in oxides usually puts it 0.2 to 0.7 eV under the highest, and with nitrogen can put it further. Its conduction edge passes over up to as many empty levels that are spread over fewer than ten atoms.", "run_times": ["r²SCAN and HSE06 on the channel's crystal (4 atoms): 11 s on 16 vCPUs (Intel Xeon).", "melt, quench and vibrations of the glass with PET-MAD, 6 runs (123 atoms): 3,328 to 4,312 s each on 4 vCPUs (AMD EPYC).", "r²SCAN relaxation of the glass in the DFT code, 6 runs (123 atoms): 94 to 360 s each on 16 vCPUs (AMD EPYC, Intel Xeon).", "levels of the glass in the DFT code, once with HSE06 and twice with dielectric-dependent PBE0, 6 runs (123 atoms): 238 to 524 s each on 16 vCPUs (AMD EPYC, Intel Xeon).", "melt and quench of the insulator on the channel with PET-MAD, 10 runs (309 atoms): 754 to 1,871 s each on 16 vCPUs (AMD EPYC, Intel Xeon).", "r²SCAN relaxation of the stack in the DFT code, 10 runs (399 atoms): 412 to 1,159 s each on 16 vCPUs (AMD EPYC, Intel Xeon)."]}